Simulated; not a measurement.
{"formula": "RbH2PO2", "space_group": "Pnma", "property": "point defect", "of": {"defect": "H vacancy", "site": ["H", "4c", -0.0177, 0.25, 0.5547]}, "method": {"name": "r²SCAN supercell at one k-point, searched from several starting structures in PBEsol, corrected for its size, and set against HSE06's band edges", "program": "VASP 6.6.1, with our DFT code for the band edges and the permittivity, and pydefect 0.10.1 for the correction", "known_error": "Seven anion vacancies' levels were 0.6 eV from measured ones on average; formation energies were 0.5 eV off for Schottky and Frenkel pairs, nearly all in halides, and a like calculation of neutral oxygen vacancies was 0.8 eV off."}, "notes": ["Charges from +1 to −1 were calculated, in a supercell of 48 atoms whose images lie 9.9 Å apart. There, at one mean-value k-point, away from Γ, VASP relaxed six defect structures with PBEsol, and then, with r²SCAN, the best at each charge that the defect held. A relaxation stops, often at its first step in the second functional, once it is predicted to gain under 4 meV more in the first or 8 meV in the second, and that gain is counted. One that runs out of steps may have up to 50 meV left. The size correction (after Kumagai and Oba) uses a static permittivity of 4.4 to 4.8 by axis.", "The remaining notes are on the crystal's structure and ground state.", "The gap in r²SCAN is typically 20 to 30% too narrow, by our tests."], "caution": "Some of these results are doubtful; see the notes after them.", "values": {"host_band_gap_eV": 6.78, "stable_charges": [1, 0, -1], "transition_levels": [{"charges": "+1/0", "above_valence_band_eV": 2.25, "below_conduction_band_eV": 4.53}, {"charges": "0/-1", "above_valence_band_eV": 4.34, "below_conduction_band_eV": 2.44}], "formation_energy_with_fermi_level_at_valence_band_top_eV": {"+1": -0.86, "0": 1.39, "-1": 5.73}, "formation_energy_with_fermi_level_in_mid_gap_eV": 1.39, "growth_for_these_energies": {"chemical_potentials_from_elements_at_0_K_eV": {"H": -0.02}, "in_equilibrium_with": ["the phases into which the crystal would decompose, in its place", "solid PH₃ from our own calculations", "solid Rb₂HPO₃ (structure by analogy)", "solid RbH₂PO₄ from the Materials Project", "solid RbPO₃ from the Materials Project"]}, "unpaired_electrons": {"+1": 0, "0": 1, "-1": 0}, "capture_of_a_carrier": {"charge_before": -1, "captures": "hole", "zero_phonon_line_eV": 4.35, "relaxation_energy_eV": 1.27, "mean_phonon_energy_meV": 88, "huang_rhys_factor": null, "classical_barrier_to_nonradiative_capture_eV": 1.87, "emission_peak_if_radiative_eV": 3.08, "emission_width_at_300_K_eV": 0.81}}, "structure": {"cell": {"a": 7.887, "b": 6.444, "c": 7.528}, "sites": [["Rb", "4c", 0.1293, 0.25, 0.1394], ["H", "4c", -0.0177, 0.25, 0.5547], ["H", "4c", 0.2613, 0.25, 0.5509], ["P", "4c", 0.1232, 0.25, 0.6725], ["O", "8d", 0.1251, 0.0492, 0.7746]], "relaxed_in": "r²SCAN", "starting_structure": "a measured one from the Crystallography Open Database"}, "ground_state": {"method": "r²SCAN", "program": "our DFT code", "energy_above_hull_meV_per_atom": 37, "magnetic_order": "none"}, "notes_on_the_results": {"notes": ["From another starting structure this defect rearranged the whole cell, so a lower form exists, its energies are upper limits, and its levels may be wrong.", "Aligned by the mean electrostatic potential, HSE06's valence-band top lies 0.68 eV below r²SCAN's, and its conduction-band bottom 0.31 eV above r²SCAN's, whose gap is 5.79 eV with the supercell's settings. Unless it is said below, a deep level stays put while those edges move, so its depth changes by that edge's shift.", "At a charge of +1, its nearest P (at first 1.42 Å away) moves about 0.4 Å outwards. At a charge of 0, with one unpaired electron and 86% of the atoms' spin on one P and two O, its nearest P (at first 1.42 Å away) moves about 0.05 Å inwards. At a charge of −1, its nearest P (at first 1.42 Å away) moves about 0.2 Å inwards.", "By these energies the crystal can't form from H₂ and O₂ at 1000 K and 1 bar (−0.71 eV for H and −1.10 eV for O), so, of the growths that its competing phases allow, the one that needs the least of those gases is taken, whether or not it is the best. These energies put the crystal 37 meV per atom above its competing phases of other formulas, so it is taken as level with them, which narrows the chemical potentials' range or fixes them.", "At a charge of −1 the defect can capture a hole from the valence-band top, which frees 4.35 eV. The atoms then move, by 5.0 amu^½ Å in mass-weighted distance, and give 1.27 eV to phonons, so the emission peaks at 3.08 eV. Of that relaxation, 0.46 eV is the correction for the cell's size, mostly for the ions' polarisation beyond it. The motion and its forces are only those within the cell. By the forces that set off that motion, the phonons' mean energy is 88 meV, and so the Huang–Rhys factor is 14. That makes the band 0.79 eV wide at half its height in the cold, and 0.81 eV at 300 K. The two states' parabolas cross 1.9 eV up, which is the classical barrier to capture without light. Any error in HSE06's gap passes into these energies. Stiff modes rule the phonons' mean energy, and far softer ones the atoms' motion, so that Huang–Rhys factor can't be trusted. The hole is taken from its band's edge, though by this method it first traps itself in this crystal, by 0.76 eV, which would lower the zero-phonon line by as much. In our tests in GaN, this method's emission peaks were 0.15 to 0.9 eV too low.", "It didn't settle on every site, so a lower one may have been missed.", "With the Fermi level less than 0.86 eV above the valence-band top, or less than 1.05 eV below the conduction-band bottom, its energy is below zero, so it would form until it had pushed the Fermi level back.", "HSE06 often makes so wide a gap too narrow, by a few tenths of an eV or, in the widest, by over 2 eV, so levels may lie further from one edge or both than is given, and one just inside the true gap may be missed. The edges' error also passes into the formation energies of charged states, and of those with a shallow or localised carrier."]}, "run_times": {"this_property": ["Our DFT code, r²SCAN single point (24 atoms, 36 k-points): 13 s on 4 vCPUs (Intel Xeon).", "Our DFT code, HSE06 single point with band energies (24 atoms, 3×3×3 k-mesh, bands at 5 k-points): 2.6 min on 16 vCPUs (Intel Xeon).", "Our DFT code, r²SCAN single point with band energies (24 atoms, 54 k-points, bands at 4 k-points): 18 s on 4 vCPUs (Intel Xeon).", "Our DFT code, r²SCAN DFPT Γ-point phonons, permittivity and Born charges with their ground state (24 atoms, 36 k-points, further k-points of its own for the field's response): 31 s on 16 vCPUs (AMD EPYC).", "pydefect, finite-size charge corrections, 6 runs: 1 to 3 s each on 4 vCPUs, summing to 12 s.", "Its runs, timed or not, include those on the perfect crystal, and any on an element, but not those behind its hull of competing phases."]}}